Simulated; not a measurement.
{"formula": "MgGeP2", "space_group": "I-42d", "property": "core-level shift in X-ray photoemission", "of": {"line": "Mg 2p", "reference": "magnesium, in space group 194"}, "method": {"name": "r²SCAN without spin–orbit coupling, with a core electron taken out of one atom in a supercell of 64 atoms, and the valence electrons relaxed (ΔSCF). Our own script subtracts the reference crystal's result", "program": "VASP 6.6.1, with our DFT code and pydefect 0.10.1 for a charged supercell's images", "known_error": "In our tests on 31 lines of mostly covalent crystals with a gap and no oxygen or halogen, it missed the measured shifts by 0.3 eV on average, usually too high, and by about 0.9 in diamond, AlN and ZnS, while in ionic oxides most shifts were about 1 eV too high."}, "notes": ["The hole leaves the supercell charged. The screening part includes a correction of +0.22 eV for its periodic images, with the electrons' permittivity of 8.2 to 8.8 that our DFT code gives in r²SCAN.", "Counted from the valence band's top, as the known error's measurements of such crystals are too, a shift tells as much of that top as of the atom's charge. Counted from the Fermi level, as most spectra are, the line would lie higher by up to that top's real distance from the conduction band. The top is r²SCAN's, whose error differs between kinds of state, so a small shift between two crystals with unlike tops may be the functional's.", "A positive shift is a higher binding energy than the reference's. The initial-state part is from the level's depth in the ground state, and the screening part is positive where the hole is screened less well than in the reference. Satellites, vibrations and surfaces are left out.", "The level's depth is from the crystal's own cell, and the screening part from two runs of the supercell with the same settings, with the hole and without. There the hole's atom is a species of its own, and the others may have softer PAW files.", "The reference was calculated at its measured structure.", "The remaining notes are on the crystal's structure and ground state.", "The gap in r²SCAN is typically 20 to 30% too narrow, by our tests."], "structure": {"cell": {"a": 5.766, "c": 10.611}, "sites": [["Mg", "4a", 0, 0, 0], ["Ge", "4b", 0, 0, 0.5], ["P", "8d", 0.2805, 0.25, 0.125]], "relaxed_in": "r²SCAN", "starting_structure": "a calculated one from the Materials Project"}, "values": {"binding_energy_from_the_valence_band_top_eV": 49.12, "binding_energy_shift_eV": -0.38, "initial_state_part_eV": -1.3, "screening_part_eV": 0.92, "counted_from": "the valence band's top", "reference_counted_from": "the Fermi level"}, "ground_state": {"method": "r²SCAN", "program": "our DFT code", "energy_above_hull_meV_per_atom": 4, "magnetic_order": "none"}, "run_times": {"this_property": ["Our DFT code, r²SCAN DFPT permittivity and Born charges with their ground state (8 atoms, 5×5×5 k-mesh, 6×6×6 k-mesh for the field's response in a reduced basis): 42 s on 16 vCPUs (AMD EPYC).", "pydefect, image-charge correction: 2 s on 4 vCPUs (AMD EPYC).", "Its runs, timed or not, include those on its reference."]}}